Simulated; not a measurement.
{"formula": "ErSeI", "space_group": "Pmmn", "property": "Seebeck coefficient against doping and temperature", "of": {"carriers": "holes"}, "method": {"name": "Boltzmann equation at a constant relaxation time, on HSE06's bands without spin–orbit coupling, as our own script fitted them to its levels and r²SCAN's", "program": "Our DFT code and BoltzTraP2 26.3.1", "known_error": "In our only tests with gaps over 1 eV in r²SCAN, on three oxides and TiCoSb, whose gaps reach 2.2 eV, it fell short of all 14 measured coefficients, typically by a third. Those tests were with spin–orbit coupling."}, "notes": ["BoltzTraP2 interpolated the bands from 379 k-points that symmetry leaves distinct, and misses further points near the edges by about 2 meV.", "Each mass is that of one parabolic band with as many holes and the same conductivity or Seebeck coefficient.", "The values without an axis are for grains of all orientations side by side.", "While one sign of carrier conducts, the coefficient depends on how the relaxation time changes with energy, and not on its length. The second set of values has scattering in proportion to the density of states, which in doped crystals missed measurements by more, nearly always falling short, and sometimes had the wrong sign.", "The highest power factor is sought among the dopings of 10¹⁷ to 10²¹ per cm³ that give the coefficient the carriers' own sign, and leave the Fermi level within 0.5 eV of the gap.", "Doping only moves the Fermi level in the static crystal's bands, which is crude at 10²¹ per cm³. Phonon drag and polarons are left out, and whether the crystal can be so doped or so heated isn't calculated.", "The remaining notes are on the crystal's structure and ground state.", "Er is calculated as trivalent, with its 4f electrons held in the core, so their moment and levels are left out. Its PAW file is pslibrary's, regenerated with an added f projector that was set by agreement with VASP.", "The gap in r²SCAN+rVV10 is usually too narrow, but the 4f levels that are left out, above all Pr's and Tb's, can really lie inside a wide gap, and make the real one narrower still.", "With spin–orbit coupling a gap in r²SCAN+rVV10 is usually too narrow, so it needn't be nearer the real one than the gap without.", "The ground state's values with spin–orbit coupling are our DFT code's without it, plus the changes that VASP finds in r²SCAN, since our DFT code can't add it with our PAW files that hold 4f electrons in the core."], "caution": "Some of these results are doubtful; see the notes after them.", "structure": {"origin_choice": 2, "cell": {"a": 4.162, "b": 5.569, "c": 8.831}, "sites": [["Er", "2a", 0.25, 0.25, 0.1246], ["Se", "2b", 0.25, 0.75, 0.0919], ["I", "2b", 0.25, 0.75, 0.6314]], "relaxed_in": "r²SCAN+rVV10", "starting_structure": "a calculated one from the Materials Project"}, "values": {"net_doping_per_cm3": [1e+18, 1e+19, 1e+20, 1e+21], "seebeck_coefficient_microvolt_per_K": {"300 K": [535, 343, 178, 56], "600 K": [658, 461, 270, 110], "900 K": [721, 523, 328, 152]}, "seebeck_coefficient_with_scattering_by_density_of_states_microvolt_per_K": {"300 K": [410, 221, 88, 7], "600 K": [551, 355, 175, 47], "900 K": [628, 431, 240, 85]}, "seebeck_coefficient_by_axis_microvolt_per_K": {"a": {"300 K": [504, 313, 157, 58], "600 K": [644, 447, 260, 116], "900 K": [719, 521, 327, 158]}, "b": {"300 K": [565, 370, 195, 48], "600 K": [666, 468, 274, 102], "900 K": [721, 522, 326, 146]}, "c": {"300 K": [566, 371, 189, 64], "600 K": [671, 473, 280, 116], "900 K": [727, 529, 333, 151]}}, "conductivity_over_relaxation_time_1e18_per_ohm_m_s": {"300 K": [0.042, 0.42, 3.8, 28], "600 K": [0.033, 0.33, 3.2, 25], "900 K": [0.027, 0.27, 2.7, 23]}, "conductivity_over_relaxation_time_by_axis_1e18_per_ohm_m_s": {"a": {"300 K": [0.062, 0.6, 4.8, 31], "600 K": [0.04, 0.4, 3.8, 28], "900 K": [0.032, 0.32, 3.1, 26]}, "b": {"300 K": [0.04, 0.4, 4.1, 34], "600 K": [0.037, 0.37, 3.6, 29], "900 K": [0.031, 0.3, 3.0, 25]}, "c": {"300 K": [0.025, 0.25, 2.6, 21], "600 K": [0.023, 0.23, 2.2, 19], "900 K": [0.02, 0.2, 1.9, 17]}}, "fermi_level_below_the_valence_band_top_eV": {"300 K": [-0.08, -0.02, 0.05, 0.19], "600 K": [-0.25, -0.13, 0.0, 0.17], "900 K": [-0.44, -0.26, -0.08, 0.14]}, "conductivity_mass_in_electron_masses": {"300 K": [0.67, 0.68, 0.74, 0.99], "600 K": [0.85, 0.85, 0.88, 1.1], "900 K": [1.0, 1.0, 1.1, 1.2]}, "seebeck_mass_in_electron_masses": {"300 K": [1.4, 1.4, 1.7, 1.9], "600 K": [1.8, 1.8, 1.9, 2.0], "900 K": [1.9, 2.0, 2.0, 2.1]}, "highest_power_factor_over_relaxation_time_1e10_W_per_m_K2_s": {"300 K": 14, "600 K": 33, "900 K": 52}, "doping_at_that_power_factor_per_cm3": {"300 K": 3e+20, "600 K": 5e+20, "900 K": 9e+20}, "seebeck_coefficient_at_that_power_factor_microvolt_per_K": {"300 K": 123, "600 K": 150, "900 K": 157}, "gap_of_these_bands_eV": 2.99}, "ground_state": {"method": "r²SCAN+rVV10", "program": "our DFT code", "energy_above_hull_meV_per_atom": 0, "magnetic_order_without_4f_moments": "none"}, "notes_on_the_results": {"notes": ["The bands are r²SCAN's, corrected by a fit to HSE06's own levels at 62 k-points. Near the edges the fit misses a point that is left out of it by about 3 meV, on average.", "The bands have a gap of 2.99 eV, against a gap of 2.55 eV in r²SCAN. The 4f electrons of Er are held in the core. That leaves out their moments, which would scatter the carriers, and their levels, which may lie in the gap and trap them.", "Within 0.3 eV of their top, the valence bands have maxima at Γ (one valley), at a point near k = (0, 0.35, 0.5) (2 valleys, 0.03 eV lower), at Γ (one valley, 0.07 eV lower) and at Γ (one valley, 0.22 eV lower). Here k is in the reciprocal axes of the conventional cell. Valleys with a barrier of under 15 meV between them count as one.", "These bands leave out spin–orbit coupling, which our DFT code can't give with the PAW files that we made to hold 4f in the core. It would change the coefficient wherever it splits or moves a band's edge. In VASP's r²SCAN, the bands have a gap of 2.33 eV with it, and a gap of 2.56 eV without.", "The remaining notes are on the crystal's structure and ground state.", "The ground state's band edges weren't searched for again with spin–orbit coupling, so its gap with that may be too wide."]}, "run_times": {"this_property": ["Our DFT code, r²SCAN single point, 2 runs (6 atoms): 8 s (48 k-points) and 8 s (180 k-points) on 4 vCPUs (AMD EPYC).", "Our DFT code, r²SCAN single point with band energies, 8 runs (6 atoms, 48 k-points): from 6 s (bands at 11 k-points) to 14 s (bands at 175 k-points) on 4 vCPUs, summing to 69 s.", "Our DFT code, r²SCAN single point with band energies (6 atoms, 48 k-points, bands at 194 k-points): 6 s on 16 vCPUs (AMD EPYC).", "Gaussian-process model of a hybrid's correction to the bands, 3 runs: 2 s each on 4 vCPUs (Intel Xeon), summing to 6 s.", "Our DFT code, HSE06 single point with band energies, 2 runs (6 atoms, 32 k-points, light settings): 2.0 min (bands at 20 k-points) and 2.1 min (bands at 28 k-points) on 16 vCPUs (AMD EPYC).", "BoltzTraP2, band interpolation and Boltzmann transport (6 atoms, 9 bands, 379 irreducible k-points): 12 s on 4 vCPUs (Intel Xeon).", "BoltzTraP2, band interpolation and search for valleys (6 atoms, 9 bands, 379 irreducible k-points): 10 s on 4 vCPUs (Intel Xeon).", "Together these used 75 vCPU-minutes."]}}